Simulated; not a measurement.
{"material": "amorphous Ba₂Y₂O₅ on InP", "family": "amorphous insulators on silicon, germanium and other cubic channels", "design": {"channel": "InP", "host": "Y", "guest": "Ba", "share": 0.5, "nitrogen": 0}, "what": "one periodic stack of amorphous Ba₂Y₂O₅ and InP(001), with two interfaces", "formula": "Ba28In48Y28O82P40", "method": "A stack is periodic, with two abrupt interfaces on InP(001), and has no native oxide, interlayer, hydrogen or fixed charge. Both of the channel's faces end in In. The insulator has just enough extra anions to take the electrons of the faces' cut bonds. The insulator was melted and quenched between the faces by the learned potential PET-MAD, with every mass set to 25 u, under restraints that keep the channel whole, its back bonds free of anions, the anions apart and the film unpolarised. Then r²SCAN relaxed it for up to about eight steps at one k-point, with the channel's inner planes held, and lined up the two sides by the potentials at their atoms. The insulator's edges are medians over 6 cells of the glass alone, which PET-MAD quenched and r²SCAN relaxed. They are from PBE0 with 1/ε∞ of exact exchange, in one snapshot of PET-MAD's zero-point and 300 K vibrations. The channel's edges are HSE06's at r²SCAN's lattice, with the valence edge raised as spin–orbit coupling raises r²SCAN's. The code is our DFT code, but for the channel's lattice and spin–orbit shift and the glass's ε∞, which are VASP's.", "check_against_measurements": {"summary": "This method failed its check, against internal photoemission from one group on 12 channels and photoemission from seven groups on silicon. Between channels, a change in the insulator's conduction edge over the channel's valence edge was 0.68 eV off (root mean square), where 0.5 was allowed and predicting no change gives 0.70. A change of insulator was 0.69 eV off for electrons, against 0.64, and 0.87 for holes, against 0.92. Without silica, both were about twice as far off as predicting no change. Against internal photoemission, the conduction edges of insulators other than silica lay 0.5 eV too low on silicon, on average, and 0.5 eV too high on germanium. Barriers for holes were 0.7 eV too high on average, and Al₂O₃'s and HfO₂'s on silicon 0.9 to 2.3 eV too high. Nine of the alloy channels weren't compared, SiGe among them. The channel's gap, which the barrier for electrons subtracts, is unchecked, as are the density, the permittivity and the bonds.", "properties": {}}, "caveats": ["The potential feels no long-range field, and it sets where the ions near the interface end up, and so the interface's dipole. Melting eight pairs again in r²SCAN moved their mean barriers by up to 0.7 eV, and the standard errors leave that out.", "A stack has a gap if r²SCAN gives it over 0.3 eV at its one k-point. The others are averaged in, and the mean is unsound if they are the majority.", "By our own rule, a cell is partly crystallised if its cations' strongest Bragg peak is over half a perfect crystal's. Glassy ones have 0.15 to 0.4 of it, and some lie between.", "The hybrid's gaps of these glasses can miss those of real films by about 2 eV either way. Silica's is 9.9 eV against a measured 8.9 (Afanas'ev and Stesmans, 2000)."], "this_stack": {"electron_barrier_ev": 1.173, "hole_barrier_ev": 2.011, "r2scan_gap_at_one_k_point_ev": 1.68}, "mean_of_all_stacks": {"electron_barrier_ev": 1.801, "hole_barrier_ev": 1.383, "percent_with_a_gap": 100.0}, "partly_crystallised": false, "strongest_bragg_peak_of_the_cations": 0.303, "mean_atom_of_the_channel_faces": {"bonds_to_insulator_anions": 2.312, "bonds_to_insulator_cations": 0.0, "bonds_along_the_face": 0.0, "share_with_under_four_bonds": 0.0}, "largest_force_left_ev_angstrom": 0.257, "quench_ps": 14.1, "structure_from_learned_potential": {"lattice_angstrom": [[11.81, 0.0, 0.0], [0.0, 11.81, 0.0], [0.0, 0.0, 37.011]], "sites_fractional": [["In", 0.0088, 0.9898, 0.3959], ["In", 0.2811, 0.2485, 0.3945], ["In", 0.0313, 0.4832, 0.4153], ["In", 0.2423, 0.7314, 0.4001], ["In", 0.4701, 0.9606, 0.4016], ["In", 0.7784, 0.2828, 0.3955], ["In", 0.5091, 0.4764, 0.4006], ["In", 0.7757, 0.772, 0.3953], ["P", 0.1324, 0.3725, 0.363], ["P", 0.3843, 0.1081, 0.3569], ["P", 0.1306, 0.8638, 0.3576], ["P", 0.3845, 0.6152, 0.3628], ["P", 0.6366, 0.3809, 0.3556], ["P", 0.8853, 0.132, 0.3599], ["P", 0.6227, 0.8766, 0.3599], ["P", 0.8909, 0.6164, 0.3652], ["In", 0.0061, 0.2555, 0.3195], ["In", 0.2479, 0.9962, 0.3182], ["In", 0.9968, 0.745, 0.3199], ["In", 0.252, 0.5006, 0.3207], ["In", 0.5033, 0.2493, 0.3191], ["In", 0.7514, 0.0063, 0.3206], ["In", 0.4997, 0.7476, 0.3202], ["In", 0.7618, 0.5123, 0.3194], ["P", 0.125, 0.125, 0.2792], ["P", 0.375, 0.375, 0.2792], ["P", 0.125, 0.625, 0.2792], ["P", 0.375, 0.875, 0.2792], ["P", 0.625, 0.125, 0.2792], ["P", 0.875, 0.375, 0.2792], ["P", 0.625, 0.625, 0.2792], ["P", 0.875, 0.875, 0.2792], ["In", 0.0, 0.0, 0.2393], ["In", 0.25, 0.25, 0.2393], ["In", 0.0, 0.5, 0.2393], ["In", 0.25, 0.75, 0.2393], ["In", 0.5, 0.0, 0.2393], ["In", 0.75, 0.25, 0.2393], ["In", 0.5, 0.5, 0.2393], ["In", 0.75, 0.75, 0.2393], ["P", 0.125, 0.375, 0.1994], ["P", 0.375, 0.125, 0.1994], ["P", 0.125, 0.875, 0.1994], ["P", 0.375, 0.625, 0.1994], ["P", 0.625, 0.375, 0.1994], ["P", 0.875, 0.125, 0.1994], ["P", 0.625, 0.875, 0.1994], ["P", 0.875, 0.625, 0.1994], ["In", 0.0, 0.25, 0.1595], ["In", 0.25, 0.0, 0.1595], ["In", 0.0, 0.75, 0.1595], ["In", 0.25, 0.5, 0.1595], ["In", 0.5, 0.25, 0.1595], ["In", 0.75, 0.0, 0.1595], ["In", 0.5, 0.75, 0.1595], ["In", 0.75, 0.5, 0.1595], ["P", 0.125, 0.125, 0.1197], ["P", 0.375, 0.375, 0.1197], ["P", 0.125, 0.625, 0.1197], ["P", 0.375, 0.875, 0.1197], ["P", 0.625, 0.125, 0.1197], ["P", 0.875, 0.375, 0.1197], ["P", 0.625, 0.625, 0.1197], ["P", 0.875, 0.875, 0.1197], ["In", 0.0004, 0.0026, 0.0779], ["In", 0.2488, 0.2508, 0.0793], ["In", 0.996, 0.5052, 0.0803], ["In", 0.2464, 0.7521, 0.0782], ["In", 0.4988, 0.0035, 0.0798], ["In", 0.7546, 0.2478, 0.0782], ["In", 0.4928, 0.5062, 0.0804], ["In", 0.7448, 0.7582, 0.0798], ["P", 0.1253, 0.3861, 0.0414], ["P", 0.3706, 0.12, 0.0394], ["P", 0.1299, 0.8832, 0.0361], ["P", 0.3657, 0.621, 0.0383], ["P", 0.6257, 0.3848, 0.0418], ["P", 0.8879, 0.1355, 0.0355], ["P", 0.6324, 0.8931, 0.0377], ["P", 0.8749, 0.6367, 0.0401], ["In", 0.0305, 0.2629, 0.9944], ["In", 0.2541, 0.0086, 0.9892], ["In", 0.9839, 0.7746, 0.9993], ["In", 0.2498, 0.479, 0.9921], ["In", 0.4896, 0.2616, 0.0064], ["In", 0.7712, 0.0038, 0.9952], ["In", 0.4946, 0.7629, 0.0063], ["In", 0.7307, 0.5313, 0.0039], ["O", 0.3852, 0.0876, 0.7631], ["Ba", 0.6798, 0.8576, 0.7188], ["O", 0.4994, 0.0508, 0.4499], ["Ba", 0.5106, 0.4084, 0.5419], ["O", 0.2095, 0.8868, 0.7508], ["Ba", 0.5123, 0.4915, 0.9445], ["O", 0.0477, 0.9858, 0.6605], ["Y", 0.5444, 0.0746, 0.9279], ["O", 0.7663, 0.0456, 0.6713], ["Y", 0.7383, 0.2845, 0.9319], ["O", 0.7851, 0.4808, 0.9529], ["Ba", 0.5838, 0.4779, 0.652], ["Y", 0.7985, 0.3109, 0.4845], ["O", 0.5179, 0.0349, 0.6046], ["Ba", 0.2033, 0.9324, 0.615], ["Y", 0.3621, 0.9585, 0.7169], ["Ba", 0.706, 0.0327, 0.8477], ["O", 0.6681, 0.3293, 0.7028], ["O", 0.1459, 0.1484, 0.9736], ["Y", 0.2699, 0.4655, 0.5992], ["O", 0.874, 0.1386, 0.5752], ["O", 0.691, 0.3232, 0.6192], ["Y", 0.0847, 0.2085, 0.4675], ["O", 0.0034, 0.9263, 0.5792], ["Ba", 0.9043, 0.3407, 0.5843], ["Y", 0.2368, 0.7485, 0.9549], ["O", 0.9133, 0.1783, 0.4919], ["Y", 0.2362, 0.1924, 0.7452], ["Ba", 0.3397, 0.5467, 0.7795], ["O", 0.369, 0.5621, 0.6431], ["O", 0.1823, 0.5804, 0.7198], ["O", 0.613, 0.6498, 0.9814], ["Ba", 0.6636, 0.0947, 0.5569], ["O", 0.3011, 0.8321, 0.6737], ["O", 0.5285, 0.0113, 0.6919], ["Y", 0.9658, 0.0525, 0.534], ["O", 0.1777, 0.1507, 0.8927], ["O", 0.1855, 0.9639, 0.8434], ["O", 0.5898, 0.8943, 0.9255], ["O", 0.4739, 0.8032, 0.7338], ["Ba", 0.1175, 0.3241, 0.8571], ["O", 0.866, 0.4014, 0.4293], ["Ba", 0.3077, 0.5686, 0.8757], ["O", 0.0361, 0.5158, 0.8872], ["O", 0.0837, 0.0438, 0.4418], ["O", 0.4382, 0.0018, 0.8777], ["O", 0.3432, 0.8576, 0.4235], ["Y", 0.9859, 0.5719, 0.8345], ["Ba", 0.1202, 0.7781, 0.7031], ["Ba", 0.8402, 0.7972, 0.5621], ["O", 0.645, 0.9527, 0.779], ["O", 0.3588, 0.0876, 0.9451], ["Y", 0.2072, 0.8278, 0.8057], ["O", 0.6977, 0.4125, 0.8756], ["Ba", 0.7355, 0.7465, 0.9313], ["O", 0.8526, 0.4574, 0.52], ["Y", 0.0237, 0.0635, 0.8279], ["O", 0.073, 0.2322, 0.7176], ["Ba", 0.7376, 0.9849, 0.4582], ["O", 0.052, 0.7392, 0.8208], ["O", 0.1503, 0.1882, 0.8002], ["Y", 0.2941, 0.4674, 0.6928], ["O", 0.9382, 0.216, 0.6467], ["O", 0.9205, 0.2063, 0.8512], ["O", 0.4672, 0.5392, 0.7123], ["O", 0.6274, 0.1884, 0.8875], ["Y", 0.8001, 0.3261, 0.8333], ["O", 0.6445, 0.2586, 0.8097], ["O", 0.3888, 0.2663, 0.5108], ["O", 0.0462, 0.6675, 0.9577], ["O", 0.7425, 0.0949, 0.948], ["Ba", 0.0597, 0.4205, 0.754], ["O", 0.3713, 0.75, 0.8182], ["O", 0.3664, 0.3535, 0.9784], ["O", 0.9238, 0.2899, 0.948], ["Ba", 0.3411, 0.1261, 0.8293], ["O", 0.8861, 0.4514, 0.8013], ["Y", 0.4351, 0.7059, 0.6821], ["O", 0.1555, 0.6107, 0.4313], ["Y", 0.6524, 0.6088, 0.8474], ["O", 0.3638, 0.8529, 0.9806], ["Ba", 0.6301, 0.4723, 0.7579], ["O", 0.5401, 0.4845, 0.4565], ["Ba", 0.4186, 0.1807, 0.6406], ["Ba", 0.839, 0.8166, 0.8086], ["Ba", 0.283, 0.0049, 0.4709], ["Ba", 0.0726, 0.5139, 0.5192], ["O", 0.2945, 0.3612, 0.7424], ["Ba", 0.0225, 0.7909, 0.8914], ["Y", 0.127, 0.2027, 0.6584], ["O", 0.0879, 0.3976, 0.4638], ["Y", 0.5333, 0.8057, 0.7918], ["Y", 0.2614, 0.9842, 0.9008], ["O", 0.6606, 0.673, 0.785], ["O", 0.26, 0.2068, 0.4476], ["Y", 0.5398, 0.3343, 0.8568], ["O", 0.7076, 0.7598, 0.4464], ["O", 0.1414, 0.1284, 0.5193], ["O", 0.9152, 0.9535, 0.866], ["O", 0.4196, 0.3348, 0.4167], ["Ba", 0.5864, 0.1458, 0.7488], ["O", 0.6919, 0.2258, 0.4401], ["O", 0.8716, 0.9043, 0.4136], ["Y", 0.4808, 0.8167, 0.8852], ["O", 0.2699, 0.1116, 0.6908], ["Y", 0.5123, 0.2327, 0.4626], ["O", 0.532, 0.6341, 0.8917], ["O", 0.2946, 0.5148, 0.5416], ["O", 0.1483, 0.9169, 0.9426], ["O", 0.1353, 0.3892, 0.9551], ["Y", 0.2686, 0.252, 0.936], ["Ba", 0.973, 0.0733, 0.9283], ["O", 0.124, 0.3686, 0.5695], ["O", 0.3875, 0.3333, 0.591], ["Y", 0.9061, 0.0261, 0.6233], ["Y", 0.76, 0.2333, 0.6633], ["O", 0.6385, 0.2607, 0.5105], ["O", 0.8327, 0.6606, 0.8602], ["O", 0.2914, 0.784, 0.8994], ["O", 0.3055, 0.5787, 0.9476], ["O", 0.8742, 0.8786, 0.9697], ["O", 0.6197, 0.8078, 0.846], ["O", 0.9376, 0.9925, 0.7835], ["O", 0.5923, 0.7603, 0.66], ["O", 0.2251, 0.1377, 0.6067], ["Y", 0.2496, 0.2356, 0.5551], ["Ba", 0.3087, 0.4585, 0.4678], ["Y", 0.615, 0.9421, 0.6413], ["Y", 0.9818, 0.4854, 0.9408], ["O", 0.3692, 0.3388, 0.8851], ["Ba", 0.9556, 0.0618, 0.7207], ["O", 0.52, 0.4855, 0.8218], ["O", 0.815, 0.9497, 0.5212], ["O", 0.76, 0.9213, 0.6051], ["Ba", 0.7319, 0.5712, 0.4636], ["O", 0.1549, 0.4984, 0.8139], ["O", 0.5763, 0.2596, 0.9577], ["O", 0.2099, 0.3666, 0.6519]]}, "structure_after_r2scan": {"lattice_angstrom": [[11.81, 0.0, 0.0], [0.0, 11.81, 0.0], [0.0, 0.0, 37.011]], "sites_fractional": [["In", 0.0036, 0.9884, 0.4042], ["In", 0.2678, 0.2422, 0.3921], ["In", 0.037, 0.4762, 0.4164], ["In", 0.2404, 0.7294, 0.3995], ["In", 0.4592, 0.9626, 0.4014], ["In", 0.7811, 0.2777, 0.3964], ["In", 0.4957, 0.459, 0.4015], ["In", 0.7644, 0.7624, 0.3923], ["P", 0.1287, 0.374, 0.3616], ["P", 0.3838, 0.1094, 0.3556], ["P", 0.1263, 0.8699, 0.3609], ["P", 0.3843, 0.6112, 0.3635], ["P", 0.6346, 0.3761, 0.3573], ["P", 0.8892, 0.1279, 0.3615], ["P", 0.6156, 0.8783, 0.3596], ["P", 0.8893, 0.6099, 0.3653], ["In", 0.0035, 0.2532, 0.3195], ["In", 0.2456, 0.9947, 0.3187], ["In", 0.996, 0.7461, 0.3216], ["In", 0.2515, 0.5007, 0.3205], ["In", 0.5032, 0.2485, 0.3187], ["In", 0.7516, 0.005, 0.3215], ["In", 0.4976, 0.7459, 0.3203], ["In", 0.7588, 0.5089, 0.3198], ["P", 0.125, 0.125, 0.2792], ["P", 0.375, 0.375, 0.2792], ["P", 0.125, 0.625, 0.2792], ["P", 0.375, 0.875, 0.2792], ["P", 0.625, 0.125, 0.2792], ["P", 0.875, 0.375, 0.2792], ["P", 0.625, 0.625, 0.2792], ["P", 0.875, 0.875, 0.2792], ["In", 0.0, 0.0, 0.2393], ["In", 0.25, 0.25, 0.2393], ["In", 0.0, 0.5, 0.2393], ["In", 0.25, 0.75, 0.2393], ["In", 0.5, 0.0, 0.2393], ["In", 0.75, 0.25, 0.2393], ["In", 0.5, 0.5, 0.2393], ["In", 0.75, 0.75, 0.2393], ["P", 0.125, 0.375, 0.1994], ["P", 0.375, 0.125, 0.1994], ["P", 0.125, 0.875, 0.1994], ["P", 0.375, 0.625, 0.1994], ["P", 0.625, 0.375, 0.1994], ["P", 0.875, 0.125, 0.1994], ["P", 0.625, 0.875, 0.1994], ["P", 0.875, 0.625, 0.1994], ["In", 0.0, 0.25, 0.1595], ["In", 0.25, 0.0, 0.1595], ["In", 0.0, 0.75, 0.1595], ["In", 0.25, 0.5, 0.1595], ["In", 0.5, 0.25, 0.1595], ["In", 0.75, 0.0, 0.1595], ["In", 0.5, 0.75, 0.1595], ["In", 0.75, 0.5, 0.1595], ["P", 0.125, 0.125, 0.1197], ["P", 0.375, 0.375, 0.1197], ["P", 0.125, 0.625, 0.1197], ["P", 0.375, 0.875, 0.1197], ["P", 0.625, 0.125, 0.1197], ["P", 0.875, 0.375, 0.1197], ["P", 0.625, 0.625, 0.1197], ["P", 0.875, 0.875, 0.1197], ["In", 0.0005, 0.0013, 0.0775], ["In", 0.2482, 0.2504, 0.0788], ["In", 0.9961, 0.5047, 0.08], ["In", 0.2465, 0.751, 0.0777], ["In", 0.4975, 0.0039, 0.0797], ["In", 0.7535, 0.248, 0.0782], ["In", 0.4927, 0.5057, 0.08], ["In", 0.7446, 0.7572, 0.0796], ["P", 0.1211, 0.3828, 0.0401], ["P", 0.3662, 0.1158, 0.0385], ["P", 0.1274, 0.8795, 0.035], ["P", 0.3621, 0.6163, 0.0375], ["P", 0.6224, 0.3817, 0.0408], ["P", 0.8847, 0.1327, 0.0354], ["P", 0.6278, 0.8891, 0.0375], ["P", 0.8728, 0.6344, 0.0394], ["In", 0.026, 0.2563, 0.9933], ["In", 0.2499, 0.0024, 0.9877], ["In", 0.9799, 0.7713, 0.9976], ["In", 0.2421, 0.4728, 0.9901], ["In", 0.4837, 0.259, 0.0056], ["In", 0.7666, 0.9992, 0.9957], ["In", 0.49, 0.7587, 0.0057], ["In", 0.7264, 0.5298, 0.0032], ["O", 0.3654, 0.0581, 0.7611], ["Ba", 0.6614, 0.8451, 0.7165], ["O", 0.4903, 0.0526, 0.4496], ["Ba", 0.506, 0.3921, 0.5429], ["O", 0.1758, 0.88, 0.7435], ["Ba", 0.5062, 0.488, 0.9446], ["O", 0.0238, 0.9128, 0.6551], ["Y", 0.5389, 0.0719, 0.9273], ["O", 0.7525, 0.0104, 0.6643], ["Y", 0.7323, 0.2769, 0.9322], ["O", 0.778, 0.4731, 0.9523], ["Ba", 0.5799, 0.448, 0.6527], ["Y", 0.7887, 0.3123, 0.4862], ["O", 0.507, 0.0061, 0.6003], ["Ba", 0.1881, 0.9065, 0.6104], ["Y", 0.3447, 0.9351, 0.7124], ["Ba", 0.6843, 0.0142, 0.8472], ["O", 0.663, 0.2986, 0.7008], ["O", 0.1396, 0.1409, 0.9722], ["Y", 0.2621, 0.4499, 0.5993], ["O", 0.8619, 0.1005, 0.573], ["O", 0.6893, 0.2958, 0.6181], ["Y", 0.0729, 0.2066, 0.4696], ["O", 0.9952, 0.8987, 0.5695], ["Ba", 0.8933, 0.3001, 0.5789], ["Y", 0.2293, 0.7422, 0.9533], ["O", 0.9217, 0.2161, 0.5075], ["Y", 0.2209, 0.1664, 0.7426], ["Ba", 0.3168, 0.5311, 0.7786], ["O", 0.3639, 0.5357, 0.6433], ["O", 0.1755, 0.5524, 0.7196], ["O", 0.6099, 0.6482, 0.9799], ["Ba", 0.6564, 0.0678, 0.553], ["O", 0.2903, 0.8056, 0.6699], ["O", 0.5123, 0.9879, 0.6873], ["Y", 0.9589, 0.0338, 0.5268], ["O", 0.172, 0.1411, 0.8911], ["O", 0.1664, 0.9489, 0.8413], ["O", 0.5909, 0.8933, 0.923], ["O", 0.4547, 0.7848, 0.7317], ["Ba", 0.0999, 0.3132, 0.8574], ["O", 0.8766, 0.387, 0.4313], ["Ba", 0.3018, 0.5606, 0.8741], ["O", 0.0175, 0.5063, 0.8852], ["O", 0.0088, 0.032, 0.4583], ["O", 0.4308, 0.9949, 0.8755], ["O", 0.3389, 0.855, 0.4246], ["Y", 0.9681, 0.5583, 0.8318], ["Ba", 0.1072, 0.7442, 0.6963], ["Ba", 0.8292, 0.7751, 0.5495], ["O", 0.6239, 0.9364, 0.7775], ["O", 0.3522, 0.0789, 0.9433], ["Y", 0.1841, 0.8217, 0.7993], ["O", 0.6834, 0.409, 0.8722], ["Ba", 0.7353, 0.7415, 0.9302], ["O", 0.8301, 0.4693, 0.517], ["Y", 0.0045, 0.0517, 0.8255], ["O", 0.0616, 0.2093, 0.714], ["Ba", 0.7289, 0.978, 0.4519], ["O", 0.0358, 0.7251, 0.8157], ["O", 0.1323, 0.1738, 0.7976], ["Y", 0.2877, 0.4407, 0.693], ["O", 0.9328, 0.1747, 0.6439], ["O", 0.9074, 0.1944, 0.8507], ["O", 0.4579, 0.5153, 0.7123], ["O", 0.6251, 0.183, 0.8864], ["Y", 0.7818, 0.309, 0.8325], ["O", 0.6226, 0.2491, 0.8079], ["O", 0.3765, 0.2595, 0.5075], ["O", 0.0381, 0.6623, 0.9556], ["O", 0.7338, 0.0916, 0.9491], ["Ba", 0.044, 0.3901, 0.754], ["O", 0.3419, 0.7355, 0.8112], ["O", 0.3593, 0.3473, 0.9772], ["O", 0.9177, 0.2818, 0.9469], ["Ba", 0.3239, 0.1161, 0.8271], ["O", 0.8682, 0.4321, 0.8002], ["Y", 0.4249, 0.6807, 0.6809], ["O", 0.1552, 0.6087, 0.4312], ["Y", 0.6377, 0.5973, 0.8463], ["O", 0.36, 0.8454, 0.9779], ["Ba", 0.6124, 0.453, 0.7589], ["O", 0.5396, 0.4599, 0.457], ["Ba", 0.4108, 0.1496, 0.6377], ["Ba", 0.8208, 0.8048, 0.8056], ["Ba", 0.2814, 0.9979, 0.4733], ["Ba", 0.055, 0.4954, 0.5216], ["O", 0.2886, 0.3315, 0.7413], ["Ba", 0.0182, 0.7818, 0.8866], ["Y", 0.1185, 0.1921, 0.6547], ["O", 0.1019, 0.3942, 0.4647], ["Y", 0.512, 0.7888, 0.7899], ["Y", 0.2531, 0.9757, 0.8987], ["O", 0.6425, 0.6562, 0.7841], ["O", 0.2091, 0.1522, 0.435], ["Y", 0.5255, 0.3244, 0.8562], ["O", 0.6979, 0.7527, 0.4439], ["O", 0.142, 0.1157, 0.5174], ["O", 0.8992, 0.9387, 0.8633], ["O", 0.3937, 0.3279, 0.421], ["Ba", 0.5672, 0.1271, 0.7475], ["O", 0.6934, 0.2207, 0.441], ["O", 0.8639, 0.8921, 0.4086], ["Y", 0.4745, 0.8105, 0.8869], ["O", 0.2537, 0.0898, 0.687], ["Y", 0.5101, 0.2343, 0.463], ["O", 0.5205, 0.6268, 0.8915], ["O", 0.2817, 0.5134, 0.5433], ["O", 0.1405, 0.9095, 0.9405], ["O", 0.1287, 0.382, 0.9525], ["Y", 0.2621, 0.2448, 0.9348], ["Ba", 0.965, 0.0639, 0.9273], ["O", 0.1169, 0.3505, 0.5694], ["O", 0.3766, 0.3146, 0.5899], ["Y", 0.8924, 0.9827, 0.618], ["Y", 0.7556, 0.1991, 0.6611], ["O", 0.6322, 0.2516, 0.5119], ["O", 0.8181, 0.6524, 0.8569], ["O", 0.2856, 0.7764, 0.8981], ["O", 0.2982, 0.5727, 0.9462], ["O", 0.8686, 0.876, 0.9689], ["O", 0.5988, 0.7954, 0.844], ["O", 0.9178, 0.9837, 0.7807], ["O", 0.5832, 0.7337, 0.6596], ["O", 0.2123, 0.1172, 0.6051], ["Y", 0.2411, 0.2198, 0.5547], ["Ba", 0.3082, 0.4788, 0.4719], ["Y", 0.6054, 0.91, 0.6362], ["Y", 0.9738, 0.4783, 0.9398], ["O", 0.357, 0.3293, 0.8843], ["Ba", 0.9676, 0.0208, 0.7161], ["O", 0.4982, 0.4761, 0.8225], ["O", 0.8009, 0.9439, 0.5146], ["O", 0.7456, 0.8812, 0.5983], ["Ba", 0.729, 0.5635, 0.4581], ["O", 0.1334, 0.4781, 0.8121], ["O", 0.5664, 0.2537, 0.9561], ["O", 0.1945, 0.3552, 0.6504]]}, "definitions": "The barrier for holes is the channel's valence edge less the insulator's, and that for electrons is the insulator's conduction edge less the channel's. By our own rule, the glass's valence edge passes over one filled level for every 20 anions, which in oxides usually puts it 0.2 to 0.7 eV under the highest, and with nitrogen can put it further. Its conduction edge passes over up to as many empty levels that are spread over fewer than ten atoms.", "run_times": ["r²SCAN and HSE06 on the channel's crystal in our DFT code (8 atoms): 28 s on 16 vCPUs (AMD EPYC).", "melt, quench and vibrations of the glass with PET-MAD, 6 runs (90 atoms): 1,698 to 1,797 s each on 4 vCPUs (AMD EPYC).", "r²SCAN relaxation of the glass in our DFT code, 6 runs (90 atoms): 256 to 792 s each on 16 vCPUs (AMD EPYC, Intel Xeon).", "levels of the glass in our DFT code, once with HSE06 and twice with dielectric-dependent PBE0, 6 runs (90 atoms): 210 to 489 s each on 16 vCPUs (AMD EPYC).", "melt and quench of the insulator on the channel with PET-MAD, 10 runs (226 atoms): 480 to 1,167 s each on 16 vCPUs (AMD EPYC, Intel Xeon).", "r²SCAN relaxation of the stack in our DFT code, 10 runs (226 atoms): 223 to 738 s each on 16 vCPUs (AMD EPYC, Intel Xeon)."]}